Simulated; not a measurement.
{"material": "amorphous Sn₅₄Al₂₄Zn₂₂ oxide", "nominal_atomic_percent": {"Al": 9.02, "O": 62.41, "Sn": 20.3, "Zn": 8.27}, "how_its_cells_were_made": "The learned potential PET-MAD-S 1.6 cooled 6 melts of about 99 atoms (starting temperature 3500 to 4000 K) at 77 to 88 K/ps, with its pressure corrected to DFT's, to 45% of their starting temperature, and then to 300 K in a few ps. VASP, in r²SCAN+rVV10 without spin, then relaxed each glass's atoms and volume at 0 K. Springs kept the hot anions from pairing. So fast a quench leaves more disorder than a real glass has, and the composition may really crystallise or unmix.", "cell": "Number 2 of 6. One cell's values scatter about the glass's.", "atoms_in_the_cell": {"Al": 10, "O": 63, "Sn": 20, "Zn": 8}, "structure": {"method": "A learned potential's quench, last relaxed in r²SCAN+rVV10 by our DFT code.", "cubic_cell_side_angstrom": 10.671, "positions_angstrom": {"Al": [[1.25, 3.58, 9.16], [3.71, 2.26, 2.35], [7.82, 0.58, 9.54], [8.86, 5.19, 7.05], [4.1, 7.59, 5.62], [10.42, 1.46, 8.97], [6.3, 2.7, 0.89], [6.13, 6.34, 7.81], [4.38, 4.27, 9.57], [0.19, 2.97, 6.07]], "O": [[0.39, 4.75, 10.06], [8.84, 6.38, 0.67], [7.18, 2.73, 7.9], [7.74, 8.84, 2.26], [6.53, 10.28, 4.09], [7.91, 3.35, 1.26], [10.66, 2.95, 4.09], [0.36, 2.77, 7.87], [8.14, 1.86, 4.35], [8.93, 0.54, 7.92], [0.55, 6.27, 4.27], [4.56, 0.28, 8.0], [2.85, 6.42, 6.29], [6.93, 9.88, 8.61], [0.45, 10.17, 0.37], [2.03, 0.55, 5.41], [10.37, 6.13, 7.22], [6.31, 1.32, 10.28], [6.39, 1.32, 2.16], [0.77, 0.1, 8.45], [2.04, 2.78, 2.32], [1.67, 10.64, 2.82], [9.8, 8.32, 9.02], [6.23, 5.95, 2.22], [4.08, 2.83, 6.23], [2.68, 4.36, 8.58], [9.6, 10.16, 3.6], [5.17, 7.69, 7.17], [7.31, 5.84, 6.48], [6.16, 3.73, 4.6], [10.09, 1.36, 1.95], [1.67, 8.59, 7.44], [4.21, 2.46, 9.3], [2.99, 9.57, 10.08], [1.57, 4.0, 5.71], [5.42, 9.45, 0.32], [6.11, 4.07, 10.31], [10.22, 8.82, 5.9], [8.62, 5.12, 8.79], [1.14, 7.21, 10.19], [5.0, 4.95, 7.95], [5.15, 6.63, 4.58], [4.18, 1.34, 3.79], [4.96, 3.38, 1.93], [10.29, 1.21, 5.89], [8.29, 10.0, 0.07], [9.21, 3.66, 6.26], [6.34, 1.05, 6.17], [2.36, 8.32, 4.67], [9.01, 1.88, 9.93], [3.3, 4.75, 3.72], [3.62, 5.04, 0.3], [8.62, 4.76, 3.47], [1.11, 2.09, 10.12], [0.45, 5.1, 2.03], [3.47, 1.11, 0.99], [6.61, 6.86, 9.44], [10.53, 8.04, 2.16], [7.55, 9.0, 6.22], [8.33, 7.08, 4.12], [2.97, 6.98, 1.85], [4.4, 9.4, 5.55], [4.26, 9.35, 2.65]], "Sn": [[0.8, 10.26, 6.55], [4.43, 0.41, 10.02], [1.35, 1.18, 1.18], [9.57, 6.33, 2.59], [9.02, 2.88, 2.81], [8.31, 1.82, 6.44], [9.55, 9.78, 1.6], [6.09, 9.98, 2.15], [6.83, 5.59, 4.35], [4.34, 5.41, 2.18], [10.0, 6.37, 9.6], [3.2, 10.2, 4.13], [5.28, 2.2, 7.61], [1.38, 4.36, 3.65], [0.92, 7.21, 6.05], [6.11, 1.77, 4.18], [5.78, 9.65, 6.96], [1.14, 9.02, 9.44], [8.16, 9.05, 4.36], [3.29, 4.55, 6.68]], "Zn": [[3.6, 8.56, 0.94], [7.05, 8.56, 10.09], [8.82, 9.15, 7.64], [1.78, 5.69, 0.54], [0.3, 0.87, 3.96], [1.58, 7.67, 3.03], [7.0, 5.71, 0.38], [8.04, 3.51, 9.65]]}}, "density": {"method": "The volume that VASP's r²SCAN+rVV10 gave after the learned potential's quench.", "known_error": "It was 4% from the measured density (root mean square) in 45 oxide glasses and dense films.", "g_per_cm3": 5.71}, "thermal_conductivity": {"method": "Calculated by the harmonic theory of Allen and Feldman, in r²SCAN+rVV10 without spin, by our plane-wave PAW DFT code. That relaxed the cell's atoms again at its volume, to 0.003 eV/Å, and found its force constants by perturbation theory, at 500 eV and Γ. They were interpolated to 4×4×4 wavevectors, with the long-ranged forces of the Born charges. A mode's diffusivity sums its couplings to the others by the heat flux, and we gave that sum's delta function a Gaussian's standard deviation of 1.2 meV, which is four spacings of the lower half of the modes. The modes have Bose–Einstein statistics, and the structure is frozen at every temperature. Anharmonicity, the long free paths of sound waves, any electrons' heat and a film's interfaces are left out.", "known_error": "It usually reads low, and it failed its check on films. For about 55 bulk oxide glasses at room temperature, it gave a median 0.8 of the measured value, and 0.65 to 1.1 for eight in ten. About a quarter of those were measured as diffusivities, which we multiplied by our own heat capacities. For 19 oxide and nitride films the median was 0.8 too, but that range was 0.5 to 1.6, and it predicted the changes between one laboratory's films no better than assuming none. In–Zn and In–Ga–Zn oxides read 0.45 to 0.75, and no oxide of Hf or Zr could be checked. Other temperatures are nearly unchecked, and the cold values can be much lower still, as Si₃N₄'s was at 100 K.", "at_300_k_w_per_m_k": 0.832, "along_x_y_and_z_at_300_k_w_per_m_k": [0.875, 0.779, 0.841], "by_temperature_w_per_m_k": {"100 K": 0.421, "150 K": 0.579, "200 K": 0.693, "250 K": 0.774, "300 K": 0.832, "400 K": 0.905, "500 K": 0.946, "600 K": 0.97}}, "dielectric_response": {"method": "Perturbation theory in r²SCAN+rVV10 by our DFT code, on a shifted 2×2×2 mesh, with the ions' part from the harmonic modes at Γ. One soft mode can dominate that part in a cell.", "known_error": "These weren't themselves checked against measurements. In 356 oxide cells both constants were a median 2% above those of a method in VASP, whose static constant erred by about 25% against measured oxides. That one was 1.6 to 1.8 times too high for five of nine films with much La or Zr, and only 0.4 to 0.6 of the four highest measured constants, those of Nb₂O₅, SrTa₂O₆, LaLuO₃ and a bismuth borate.", "electronic_dielectric_constant": 3.87, "static_dielectric_constant": 12.5, "mean_born_charges_e": {"Al": 2.89, "O": -2.01, "Sn": 4.02, "Zn": 2.18}}, "run_times": ["r²SCAN+rVV10 relaxation, perturbation theory with a field and Allen–Feldman sums in our DFT code (101 atoms): 524 s on 16 vCPUs (AMD EPYC)."]}